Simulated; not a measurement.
{"formula": "Mg3Sb2", "space_group": "R-3c", "property": "Bader charges", "method": {"name": "r²SCAN+rVV10, with Bader's analysis of the density", "program": "our DFT code", "known_error": "In our tests on over 100 crystals, our DFT code's and VASP's mean charges of an element differed by 0.01 e in the median, and by about 0.3 e at most, in perchlorates, where our DFT code's match a calculation with all the electrons."}, "notes": ["A Bader charge is not an oxidation state: in a salt it's usually smaller, and in an alloy it also counts how the atoms share the space.", "Our own script averages the atoms' charges, and gives any maximum of the density on a bond between two like atoms of a non-metal or metalloid to those atoms.", "The values leave out spin–orbit coupling."], "caution": "The crystal's structure or ground state is in some doubt; see the notes after the results.", "values": {"mean_charges_e": {"Mg": 1.56, "Sb": -2.34}, "mean_basin_volumes_Å3": {"Mg": 8.0, "Sb": 56.0}}, "structure": {"cell": {"a": 7.346, "c": 17.445}, "sites": [["Mg", "18e", 0.2639, 0, 0.25], ["Sb", "12c", 0, 0, 0.1236]], "relaxed_in": "r²SCAN+rVV10", "starting_structure": "a calculated one from the Alexandria database"}, "ground_state": {"method": "r²SCAN+rVV10", "program": "our DFT code", "energy_above_hull_meV_per_atom": 52, "magnetic_order": "none"}, "notes_on_the_results": {"notes": ["The remaining notes are on the crystal's structure and ground state.", "The crystal lies 52 meV per atom above another structure of this formula, one from the Materials Project in space group Ia-3.", "Another structure of this formula, a measured one (COD 1539534) in space group P-3m1, lies 45 meV per atom below the crystal.", "In r²SCAN+rVV10, a gap as narrow as this crystal's is often half the real one, or less."]}, "run_times": {"this_property": ["Our DFT code, r²SCAN+rVV10 single point with Bader charges (10 atoms, 175 k-points): 16 s on 4 vCPUs (AMD EPYC)."]}}